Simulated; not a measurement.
{"formula": "Ag2Se", "space_group": "P4/nmm", "property": "relaxed structure and formation energy", "method": {"name": "r²SCAN+rVV10", "program": "dft"}, "notes": ["The hull is built from a list of measured and predicted phases of these elements, in the same method. Most of those were relaxed by a learned potential and then loosely by DFT, which in a few left the potential's cell as it was.", "In our tests the cohesive energies of 22 transition metals missed by 0.4 eV per atom on average, and a compound carries its elements' errors in proportion.", "The formation energy is relative to fcc Ag and trigonal Se.", "r²SCAN+rVV10 puts Cu's and Ag's filled d levels too high, so such a compound's gap is typically 0.6 to 1.1 eV too narrow, and can close."], "caution": "Some of these results are doubtful; see the notes after them.", "structure": {"origin_choice": 2, "cell": {"a": 5.79, "c": 4.157}, "sites": [["Ag", "4d", 0, 0, 0], ["Se", "2c", 0.25, 0.25, 0.3687]], "relaxed_in": "r²SCAN+rVV10", "before_relaxation": {"source": "a guess, made by putting other elements into another crystal's structure, and relaxing or resizing it with learned potentials", "space_group": "P2_1/m", "cell": {"a": 4.415, "b": 5.863, "c": 5.832, "beta": 100.06}, "sites": [["Ag", "2a", 0, 0, 0], ["Ag", "2c", 0, 0, 0.5], ["Se", "2e", 0.3452, 0.25, 0.2877]]}}, "values": {"formation_energy_eV_per_atom": -0.075, "energy_above_hull_meV_per_atom": 50, "cohesive_energy_eV_per_atom": 3.09, "band_gap_eV": 0.46, "gap_is_direct": false, "least_direct_gap_eV": 1.69, "density_g_per_cm3": 7.02, "volume_Å3_per_atom": 23.23, "magnetic_order": "none", "dimensions_of_bonding": 3, "is_polar": false, "nearest_neighbours_Å": {"Ag–Se": 2.56}, "neighbours": {"Ag": "4 Se (2 at 2.56 and 2 at 3.33 Å, the nearest two 180° apart) and 4 Ag at 2.90 Å", "Se": "8 Ag (4 at 2.56 and 4 at 3.33 Å)"}, "lowest_mixture_of_other_formulas": [{"formula": "Ag5Se3", "space_group": "P-1", "share_of_atoms": 0.889, "formation_energy_eV_per_atom": -0.064, "structure_is_from": "Alexandria"}, {"formula": "Ag", "share_of_atoms": 0.111}], "energy_above_that_mixture_meV_per_atom": -18}, "measured": ["Measured on Ag2Se (β, orthorhombic, P212121): band gap 0.15 eV (bulk).", "Measured on Ag2Se (P212121): band gap 0.2 eV (polycrystal).", "Measured on Ag2Se (P212121): band gap 0.15 eV.", "Measured on Ag2Se (P212121): band gap 0.07 eV (approximate).", "Measured on Ag2Se (β): band gap 0.07 eV.", "Measured on Ag2Se (P212121): cohesive energy 2.91 eV per atom (heats of formation).", "Measured on Ag2Se (P212121): density 8.187 g/cm³.", "Measured on Ag2Se (P212121): density 8 g/cm³.", "Measured on Ag2Se (orthorhombic, P212121): density 8.2 g/cm³.", "Measured on Ag2Se (P212121): formation enthalpy -43 kJ/mol (298 K, thermochemical tables).", "Measured on Ag2Se (P212121): formation enthalpy -43 kJ/mol, or -0.15 eV/atom (298 K, thermochemical tables).", "Measured on Ag2Se (P212121): formation enthalpy -0.15 eV/atom (298 K, thermochemical tables).", "Measured on Ag2Se (P212121): volume 19.86 Å³/atom (290 K, diffraction)."], "notes_on_the_results": {"notes": ["DFT reaches this structure both by itself and after a learned potential has taken the relaxation's first steps. No distortion of lower symmetry was looked for, except any that an order of spins or orbitals brings, so the crystal may be unstable against one.", "With a gap as narrow as this crystal's, r²SCAN+rVV10 can put the wrong valley lowest, as it does in Ge.", "The crystal's relaxation began in space group P2_1/m with 6 atoms in the primitive cell, and ended within 0.03 Å of the higher symmetry of space group P4/nmm.", "Through its 4 Se, Ag shares edges with 8 Ag, and corners with 12 Ag (Ag–Se–Ag 118 to 165°).", "The strongest bonds, judged by their lengths, form layers, but the longer bonds between those, of which the shortest is Ag–Se at 3.33 Å, add up to enough for the network to count as three-dimensional. They wouldn't if all were about 0.1 Å longer, so calling it three-dimensional says little about how firmly the layers hold.", "The crystal lies 50 meV per atom above another structure of this formula, a measured one (COD 2230972) in space group P2_12_12_1. That structure has a formation energy of −0.125 eV per atom and 19.7 Å³ per atom, and is listed with 12 atoms in its primitive cell. On its own mesh of k-points, that structure's gap is 0.1 eV in r²SCAN+rVV10 (a full calculation, which looks between those k-points, may find it up to 1 eV narrower, or closed).", "No moments survive from a start with parallel spins.", "The band gap is indirect, from Z to Γ. The least direct gap lies at a point near k = (0, 0, 0.08). Here k is in the reciprocal axes of the conventional cell."], "on_the_method": {"known_error": "On compounds with a large volume per atom in our tests, it missed measured formation enthalpies by 0.06 eV per atom and volumes by 1.7% on average. Its competing phases and elements may have used any of our builds. Put on one zero, their energies agreed within 0.13 meV per atom in nine of ten, but about one magnetic run in fifty ended in another state."}}, "run_times": {"relaxation_and_ground_state": ["The learned potential PET-MAD, first guess at the structure, which DFT may not use (6 atoms): 14 s on 4 vCPUs (Intel Xeon).", "r²SCAN+rVV10 single point, 4 runs (6 atoms): from 13 s (60 k-points, spin-polarised) to 18 s (320 k-points) on 4 vCPUs (AMD EPYC), summing to 59 s.", "r²SCAN+rVV10 relaxation, 3 runs (6 atoms): from 8 s (126 k-points, 7 steps) to 11 s (280 k-points, 4 steps) on 16 vCPUs (AMD EPYC), summing to 27 s.", "r²SCAN+rVV10 relaxation, 3 runs (6 atoms): from 8 s (72 k-points, 2 steps) to 16 s (40 k-points, 6 steps) on 4 vCPUs (AMD EPYC), summing to 37 s.", "r²SCAN+rVV10 single point with band energies (6 atoms, 160 k-points, bands at 265 k-points): 8 s on 16 vCPUs (AMD EPYC).", "r²SCAN+rVV10 single point with band energies, 2 runs (6 atoms, 160 k-points): 12 s (bands at 10 k-points) and 13 s (bands at 43 k-points) on 4 vCPUs (AMD EPYC).", "Together these used 18 vCPU-minutes."]}}